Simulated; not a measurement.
{"formula": "Rb3VO(CO3)(O2)2", "space_group": "Cm", "property": "surface energy and band edges", "of": {"face": "(0 1 0)", "termination": "Rb, with O at 0.18 Å beneath it as cut"}, "method": {"name": "r²SCAN on a slab, with HSE06 for the band edges that are marked so", "program": "dft", "known_error": "In our tests on ten faces, ionisation energies were on average 0.4 eV off in HSE06 and 0.8 in r²SCAN, and up to 1.1 and 1.7 too low (MgO), and seven faces' affinities 0.3 and 0.4 eV off on average, and up to 0.9 and 1.2; the surface energy is untested."}, "notes": ["The cut breaks 22.3 Rb–O (2.80 to 3.57 Å) bonds per nm², for the two new faces together.", "The slab is bare and stoichiometric. A learned potential (PET-OMat) chose its cut and starting positions, from which r²SCAN relaxed it, with its middle held. A reconstruction may have been missed.", "The remaining notes are on the crystal's structure and ground state.", "In a chromate or an alkali metal's vanadate, the gap in r²SCAN can be too wide, as four were by 15 to 23% in our tests."], "caution": "Some of these results are doubtful; see the notes after them.", "structure": {"cell": {"a": 9.122, "b": 9.632, "c": 5.845, "beta": 122.93}, "sites": [["Rb", "2a", 0, 0, 0], ["Rb", "4b", 0.0328, 0.282, 0.5473], ["V", "2a", 0.4025, 0, 0.9114], ["C", "2a", 0.7346, 0, 0.252], ["O", "2a", 0.2982, 0, 0.581], ["O", "2a", 0.6387, 0, 0.3513], ["O", "2a", 0.6465, 0, 0.9827], ["O", "2a", 0.8986, 0, 0.3937], ["O", "4b", 0.2925, 0.1334, -0.0013], ["O", "4b", 0.4251, 0.199, 0.9722]], "relaxed_in": "r²SCAN", "starting_structure": "a calculated one from the Open Quantum Materials Database", "slab": {"atoms": 65, "thickness_A": 24.1, "surface_cell": {"a": 5.84, "b": 7.71, "gamma": 96.6}}}, "values": {"surface_energy_J_per_m2": 0.26, "ionisation_energy_eV": 4.08, "electron_affinity_eV": 1.41, "ionisation_energy_hse06_eV": 5.05, "electron_affinity_hse06_eV": 0.92, "gap_at_face_eV": 2.67, "tensile_surface_stress_averaged_over_directions_N_per_m": 0.3, "outer_atoms_move_out_from_slab_middle_A": {"Rb": -0.11}}, "ground_state": {"method": "r²SCAN", "program": "dft", "energy_above_hull_meV_per_atom": 51, "magnetic_order": "none"}, "notes_on_the_results": {"notes": ["Those differ slightly, which adds to the error of any difference between the runs, and can by itself fail a check."]}, "run_times": {"this_property": ["The learned potential PET-OMat, first guess at the structure, which DFT may not use (13 atoms): 8 s on 4 vCPUs (AMD EPYC).", "The learned potential PET-OMat, screening and relaxations of candidate slabs, 5 runs (at most 128 atoms): from 2.7 min (1 face) to 10 min (12 faces) on 16 vCPUs (AMD EPYC), summing to 24 min.", "r²SCAN relaxation in a fixed cell, 2 runs (9 k-points, cell with vacuum, 8 steps): 30 s (39 atoms) and 47 s (65 atoms) on 16 vCPUs (AMD EPYC).", "r²SCAN single point, 9 runs: from 10 s (26 atoms, 40 k-points) to 2.4 min (130 atoms, 6 k-points, cell with vacuum) on 16 vCPUs (AMD EPYC), summing to 6.6 min.", "r²SCAN single point, 5 runs: from 13 s (13 atoms, 80 k-points) to 25 s (39 atoms, 6 k-points, cell with vacuum) on 4 vCPUs, summing to 84 s.", "r²SCAN single point with band energies (65 atoms, 12 k-points, bands at 29 k-points, cell with vacuum): 63 s on 16 vCPUs (AMD EPYC).", "r²SCAN single point with band energies, 2 runs (13 atoms, bands at 1 k-point): 9 s (36 k-points) and 11 s (45 k-points) on 4 vCPUs (Intel Xeon).", "HSE06 single point with band energies (13 atoms, 45 k-points, bands at 3 k-points): 20 s on 16 vCPUs (AMD EPYC).", "HSE06 single point (39 atoms, 6 k-points, cell with vacuum): 50 s on 16 vCPUs (AMD EPYC).", "r²SCAN single point, 2 runs (65 atoms, cell with vacuum): 3.7 min (12 k-points) and 16 min (72 k-points) on 16 vCPUs.", "Together these used 14 vCPU-hours.", "These runs were for 6 cuts of its faces together."]}}